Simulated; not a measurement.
{"formula": "BaGeTeO6", "space_group": "P-31c", "property": "spin–orbit splittings at the band edges", "method": {"name": "r²SCAN with spin–orbit coupling", "program": "dft", "known_error": "In our tests on 11 semiconductors with no atom heavier than tellurium, r²SCAN's split-off energies were typically 5% under the measured ones (in Carrier and Wei, arXiv:cond-mat/0403409), while its gaps are usually too narrow, and its spin splittings have had only one test against measurement (Sakano et al., arXiv:1205.3005)."}, "notes": ["The bands, and so the gap, were made self-consistent with spin–orbit coupling, with no atom moved.", "The crystal has an inversion, which with time reversal keeps every level twofold, so no band's spins are split.", "Coordinates of k are in the reciprocal axes of the conventional cell.", "The remaining notes are on the crystal's structure and ground state.", "The gap in r²SCAN is typically 20 to 30% too narrow, by our tests."], "structure": {"cell": {"a": 5.11, "c": 11.698}, "sites": [["Ba", "2b", 0, 0, 0], ["Ge", "2c", "1/3", "2/3", 0.25], ["Te", "2d", "2/3", "1/3", 0.25], ["O", "12i", 0.0039, 0.3886, 0.1572]], "relaxed_in": "r²SCAN", "starting_structure": "a calculated one from the Alexandria database"}, "values": {"r²SCAN_gap_without_the_coupling_eV": 3.95, "r²SCAN_gap_with_the_coupling_eV": 3.95, "valence_top_at": "near k = (0.17, 0.15, 0.33)", "conduction_bottom_at": "Γ", "valence_spin_splitting_meV": 0, "valence_spin_splitting_coefficient_α_eV_Å": 0, "conduction_spin_splitting_meV": 0, "conduction_spin_splitting_coefficient_α_eV_Å": 0}, "ground_state": {"method": "r²SCAN", "program": "dft", "energy_above_hull_meV_per_atom": 0, "magnetic_order": "none"}, "notes_on_the_results": {"notes": ["Without the coupling, neither edge is a threefold level that lies clear of the other bands, so no split-off energy is given."]}, "run_times": {"this_property": ["r²SCAN+SOC single point with band energies (18 atoms, 48 k-points, with a search for the band edges over many further k-points): 17 s on 16 vCPUs (AMD EPYC)."]}}